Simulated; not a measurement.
{"material": "amorphous SiO₂/largely crystalline HfO₂ with an oxide layer of 75% C and 25% La", "family": "dipole layers between amorphous silica and largely crystalline hafnia", "design": {"dopant": "La", "codopant": "C", "share": 75}, "added_cations_1e14_per_cm2": {"C": 5.44, "La": 1.81}, "method": "Learned potentials made this structure. NEP89 quenched the two films, and PET-MAD relaxed them, and then, with every mass set to 25 u, melted the middle of the stack at 5000 K, held it at 3200 K for 4.5 ps, cooled it to 1400 K in 9 ps and then to 100 K, and relaxed it. r²SCAN at 500 eV (PAW, Γ point, dipole correction) then relaxed it for up to 12 steps, towards 0.12 eV/Å. Atoms tagged 0 stayed where the potentials put them, and those tagged 2 moved as one body. The undoped stacks' and crystalline oxides' values were calculated beforehand in the DFT code, with the same PAW files. A threshold shift is the vacuum step of a blank, which is the same stack with a layer of HfO₂, less this stack's. In trials with C alone, no chain of bonds joined the silica to the hafnia in 12 of 16 cells. The shift of such a cell is that of two separate faces with the oxide between them, and not of a bonded gate stack. About half of the carbon was free CO₂.", "check_against_measurements": "This method missed its check: for six elements, differences between mean shifts were 0.32 V off, where 0.25 was allowed and predicting no change gives 0.44. That supports a large change's direction, and not its size. The other quantities are unchecked.", "limits": "There is no silicon channel, gate metal or fixed charge, and the layer was put at the interface by hand. The potentials have no explicit long-range electrostatics. PET-MAD's energies favour large dipoles more than r²SCAN's do, so it probably exaggerates differences between layers. The slab's free faces can set its gap. The melt's height is fixed by an assumed volume for each oxide, which the added thickness mostly repeats.", "note": "This is one small glass. Its step scatters from glass to glass by 0.6 to 1.2 V, depending on the layer, so only the mean of many is a prediction. A state's shares are as the DFT code divides it among the atoms, and another division would give other shares.", "zero_of_the_shifts": "The blank only adds HfO₂ to HfO₂, which should shift nothing, yet its vacuum step lies 0.26 ± 0.05 V from that of the stack with no layer, for an unknown cause. So the zero of these shifts is unsure by about that much, and those from the blank were mostly more negative than the measured ones.", "r2SCAN": {"vacuum_step_hafnia_less_silica_eV": -1.159, "slab_gap_eV": 3.583, "highest_filled_state_shares": {"O": 0.94, "Si": 0.0, "Hf": 0.0, "C": 0.03, "La": 0.02}, "lowest_empty_state_shares": {"O": 0.4, "Si": 0.0, "Hf": 0.6, "C": 0.0, "La": 0.0}, "threshold_shift_V": -1.226, "largest_force_left_eV_per_angstrom": 2.947, "dopants": {"C": {"effective_coordination_number": 2.33, "oxygen_bond_angstrom": 1.221, "share_of_its_oxygens_on_Si": 0.07, "share_of_its_oxygens_on_Hf": 0.27}, "La": {"effective_coordination_number": 7.43, "oxygen_bond_angstrom": 2.532, "share_of_its_oxygens_on_Si": 0.2, "share_of_its_oxygens_on_Hf": 0.53}}, "Si_O_Si_bridges": 47, "oxygens_on_one_Si": 2, "O_O_bonds": 0}, "structure_from_the_learned_potentials": {"cell_angstrom": [10.5, 10.5, 30.0], "elements": "O Si Si Si O O O Si O O O Si Si O Si O Si Si Si O Si O O Si O O O Si Si O O O O O Si O O Si O O Si O O O O Si O O Si O O O O Si O Si O O O Si Si O O Si O O O O O O O O Hf O O Hf O O O O Hf O O Hf Hf O Hf O O O Hf O Hf O O O O O Hf O Hf O O O Hf O O Hf O O Hf Hf O O Hf O O O O Hf Hf O O O O Hf O Hf O O Hf O O O Hf O O O Hf O Hf O O Hf O C O O La O O O O C O O O O C C O O C La C O O", "tags": "11100011111001000110111001011001110001011000001100101011000001110010000121212211121221122211111221212111221211112122221122111122221211222222112111111111111111111111111", "positions_angstrom": [[3.403, 2.384, 14.931], [4.371, 4.021, 11.448], [6.369, 7.417, 9.114], [1.159, 3.825, 5.93], [6.919, 7.622, 5.945], [6.469, 1.469, 6.167], [10.126, 4.115, 9.851], [8.91, 3.577, 10.794], [10.171, 10.496, 12.465], [7.757, 0.517, 11.195], [4.391, 8.0, 13.141], [8.874, 3.632, 6.255], [10.361, 4.846, 8.43], [4.028, 9.924, 11.287], [3.841, 4.795, 5.733], [1.033, 4.197, 7.516], [7.846, 0.888, 6.844], [7.186, 1.248, 9.828], [4.717, 9.972, 9.841], [4.77, 3.497, 5.334], [6.887, 5.459, 11.554], [9.914, 0.924, 9.981], [2.105, 9.244, 12.954], [8.081, 8.376, 6.829], [1.217, 0.791, 8.166], [8.394, 4.887, 11.612], [1.856, 8.238, 7.347], [3.722, 9.42, 12.785], [0.537, 10.466, 9.354], [8.982, 2.022, 6.548], [10.392, 9.069, 8.799], [5.978, 4.133, 11.412], [5.523, 8.578, 9.819], [6.323, 6.256, 12.854], [2.26, 1.358, 7.064], [3.602, 4.779, 7.332], [3.718, 9.927, 8.557], [9.299, 0.947, 11.489], [2.317, 4.683, 5.141], [7.736, 2.796, 9.937], [3.364, 1.733, 13.472], [7.567, 8.204, 8.388], [1.594, 2.268, 5.915], [10.159, 4.002, 5.303], [4.715, 6.122, 5.412], [6.066, 3.047, 6.217], [3.914, 5.425, 12.225], [5.602, 0.852, 9.792], [0.318, 7.854, 7.822], [0.245, 6.421, 8.596], [1.505, 10.2, 10.623], [8.157, 9.908, 6.288], [1.936, 1.332, 12.774], [4.162, 3.597, 8.275], [9.407, 2.509, 11.919], [4.746, 6.421, 13.237], [7.372, 3.883, 5.693], [3.384, 2.216, 7.876], [7.768, 0.681, 8.43], [3.17, 9.232, 7.18], [5.41, 7.195, 6.422], [3.932, 3.92, 9.866], [6.809, 6.363, 10.223], [1.293, 10.452, 12.23], [5.585, 6.609, 7.936], [2.811, 0.039, 6.287], [4.008, 2.724, 12.333], [9.612, 7.793, 6.702], [8.996, 4.578, 7.578], [4.389, 8.449, 6.49], [5.712, 3.369, 7.789], [4.486, 5.896, 14.792], [4.167, 0.01, 24.43], [1.759, 5.295, 21.212], [5.639, 0.011, 23.046], [3.19, 10.454, 20.707], [2.874, 8.768, 24.803], [8.159, 7.01, 22.851], [4.332, 8.751, 21.135], [7.098, 7.059, 19.22], [0.555, 1.794, 19.464], [8.163, 3.51, 22.852], [7.024, 8.777, 21.211], [4.167, 3.511, 24.433], [6.751, 5.264, 23.337], [4.599, 7.07, 19.266], [0.418, 5.161, 19.666], [5.634, 7.012, 23.043], [0.068, 1.76, 24.854], [0.068, 8.762, 24.856], [5.664, 1.836, 19.165], [1.808, 0.0, 19.254], [8.323, 3.45, 20.693], [7.022, 1.784, 21.171], [4.446, 3.765, 19.061], [2.914, 0.012, 22.845], [5.315, 8.76, 24.858], [1.755, 8.645, 21.052], [9.419, 3.51, 24.434], [10.034, 6.996, 19.252], [1.501, 5.265, 23.331], [1.776, 1.784, 21.142], [9.552, 1.764, 20.92], [4.365, 10.087, 19.006], [1.504, 1.763, 23.33], [0.383, 7.014, 23.04], [9.482, 5.225, 21.042], [6.754, 1.761, 23.338], [6.941, 3.502, 19.164], [9.489, 8.831, 20.921], [5.771, 8.726, 19.634], [8.452, 7.029, 20.723], [5.639, 3.512, 23.046], [6.984, 5.263, 21.136], [1.503, 8.763, 23.329], [0.388, 0.012, 23.04], [0.066, 5.262, 24.856], [5.312, 5.262, 24.859], [1.623, 1.765, 17.459], [3.189, 3.537, 20.717], [9.417, 7.012, 24.433], [8.165, 0.005, 22.853], [4.328, 5.272, 21.029], [1.821, 3.601, 19.243], [4.282, 1.727, 20.651], [8.344, 0.103, 20.683], [2.912, 3.513, 22.849], [9.422, 0.009, 24.432], [8.126, 5.264, 24.807], [8.128, 1.763, 24.808], [0.422, 8.908, 19.482], [2.872, 5.267, 24.802], [6.893, 0.054, 19.213], [9.814, 3.514, 19.159], [6.753, 8.761, 23.336], [2.908, 7.021, 22.847], [0.387, 3.514, 23.041], [2.876, 1.764, 24.802], [4.164, 7.013, 24.431], [5.316, 1.761, 24.859], [3.232, 6.999, 20.783], [9.81, 0.067, 19.086], [8.126, 8.761, 24.809], [5.746, 5.334, 19.49], [6.002, 9.947, 16.236], [1.05, 1.676, 16.182], [4.548, 7.641, 16.253], [0.198, 7.269, 11.813], [3.258, 10.391, 16.905], [1.144, 4.507, 13.268], [7.546, 1.171, 16.138], [1.181, 0.512, 15.69], [0.634, 2.727, 15.708], [1.934, 6.961, 17.777], [4.126, 0.227, 13.707], [4.955, 5.52, 16.925], [9.864, 5.504, 14.369], [2.06, 6.502, 19.041], [9.61, 7.622, 11.99], [4.689, 6.439, 16.061], [8.519, 7.981, 12.155], [1.986, 6.144, 16.861], [0.249, 4.991, 13.822], [3.23, 3.65, 16.837], [6.775, 0.316, 16.189], [4.65, 1.718, 17.458], [1.68, 8.228, 17.708]]}, "structure_after_r2SCAN": {"cell_angstrom": [10.5, 10.5, 30.0], "elements": "O Si Si Si O O O Si O O O Si Si O Si O Si Si Si O Si O O Si O O O Si Si O O O O O Si O O Si O O Si O O O O Si O O Si O O O O Si O Si O O O Si Si O O Si O O O O O O O O Hf O O Hf O O O O Hf O O Hf Hf O Hf O O O Hf O Hf O O O O O Hf O Hf O O O Hf O O Hf O O Hf Hf O O Hf O O O O Hf Hf O O O O Hf O Hf O O Hf O O O Hf O O O Hf O Hf O O Hf O C O O La O O O O C O O O O C C O O C La C O O", "tags": "11100011111001000110111001011001110001011000001100101011000001110010000121212211121221122211111221212111221211112122221122111122221211222222112111111111111111111111111", "positions_angstrom": [[3.28, 2.385, 14.758], [4.397, 4.016, 11.406], [6.369, 7.421, 9.103], [1.159, 3.825, 5.93], [6.919, 7.622, 5.945], [6.469, 1.469, 6.167], [10.145, 4.094, 9.844], [8.918, 3.554, 10.774], [10.134, 10.469, 12.458], [7.745, 0.505, 11.182], [4.318, 7.972, 13.041], [8.874, 3.632, 6.255], [10.361, 4.846, 8.43], [3.98, 9.922, 11.255], [3.841, 4.795, 5.733], [1.033, 4.197, 7.516], [7.846, 0.888, 6.844], [7.176, 1.243, 9.822], [4.714, 9.966, 9.834], [4.77, 3.497, 5.334], [6.903, 5.456, 11.505], [9.922, 0.925, 9.99], [2.044, 9.228, 12.94], [8.081, 8.376, 6.829], [1.217, 0.791, 8.166], [8.4, 4.88, 11.564], [1.856, 8.238, 7.347], [3.657, 9.397, 12.734], [0.524, 10.461, 9.341], [8.982, 2.022, 6.548], [10.392, 9.069, 8.799], [6.0, 4.118, 11.421], [5.527, 8.575, 9.828], [6.336, 6.313, 12.758], [2.26, 1.358, 7.064], [3.602, 4.779, 7.332], [3.718, 9.927, 8.557], [9.28, 0.936, 11.489], [2.317, 4.683, 5.141], [7.73, 2.79, 9.925], [3.309, 1.717, 13.321], [7.567, 8.204, 8.388], [1.594, 2.268, 5.915], [10.159, 4.002, 5.303], [4.715, 6.122, 5.412], [6.066, 3.047, 6.217], [3.91, 5.411, 12.161], [5.595, 0.845, 9.788], [0.318, 7.854, 7.822], [0.245, 6.421, 8.596], [1.463, 10.097, 10.6], [8.157, 9.908, 6.288], [1.897, 1.331, 12.602], [4.162, 3.597, 8.275], [9.387, 2.496, 11.91], [4.758, 6.43, 13.131], [7.372, 3.883, 5.693], [3.384, 2.216, 7.876], [7.768, 0.681, 8.43], [3.17, 9.232, 7.18], [5.41, 7.195, 6.422], [3.944, 3.944, 9.843], [6.808, 6.334, 10.171], [1.238, 10.413, 12.186], [5.585, 6.609, 7.936], [2.811, 0.039, 6.287], [4.013, 2.697, 12.231], [9.612, 7.793, 6.702], [8.996, 4.578, 7.578], [4.389, 8.449, 6.49], [5.712, 3.369, 7.789], [4.54, 5.883, 14.682], [4.268, 0.452, 23.878], [1.864, 5.718, 20.657], [5.741, 0.453, 22.493], [3.288, 10.889, 20.148], [2.976, 9.209, 24.25], [8.261, 7.451, 22.298], [4.453, 9.179, 20.591], [7.221, 7.492, 18.71], [0.633, 2.259, 18.876], [8.264, 3.952, 22.3], [7.143, 9.214, 20.66], [4.268, 3.952, 23.88], [6.852, 5.705, 22.784], [4.704, 7.505, 18.684], [0.523, 5.613, 19.119], [5.736, 7.453, 22.491], [0.169, 2.202, 24.301], [0.169, 9.203, 24.303], [5.791, 2.277, 18.701], [1.923, 0.495, 18.652], [8.446, 3.909, 20.156], [7.123, 2.217, 20.629], [4.571, 4.166, 18.624], [3.015, 0.453, 22.292], [5.416, 9.201, 24.306], [1.87, 9.112, 20.463], [9.52, 3.952, 23.881], [10.16, 7.451, 18.694], [1.602, 5.707, 22.779], [1.867, 2.238, 20.58], [9.646, 2.21, 20.353], [4.482, 10.522, 18.482], [1.606, 2.204, 22.777], [0.484, 7.455, 22.488], [9.611, 5.687, 20.51], [6.856, 2.202, 22.786], [7.064, 3.93, 18.663], [9.62, 9.283, 20.366], [5.885, 9.145, 19.096], [8.58, 7.48, 20.182], [5.74, 3.953, 22.494], [7.128, 5.704, 20.615], [1.605, 9.205, 22.776], [0.489, 0.454, 22.487], [0.167, 5.704, 24.303], [5.414, 5.704, 24.306], [1.401, 2.363, 16.813], [3.274, 3.963, 20.19], [9.518, 7.453, 23.88], [8.266, 0.446, 22.3], [4.436, 5.73, 20.51], [1.952, 4.037, 18.651], [4.383, 2.138, 20.156], [8.461, 0.541, 20.131], [3.013, 3.955, 22.296], [9.523, 0.45, 23.88], [8.227, 5.705, 24.254], [8.229, 2.205, 24.255], [0.534, 9.373, 18.901], [2.973, 5.708, 24.25], [7.004, 0.48, 18.682], [9.917, 3.995, 18.624], [6.854, 9.203, 22.784], [3.009, 7.462, 22.294], [0.488, 3.955, 22.488], [2.977, 2.205, 24.249], [4.265, 7.454, 23.879], [5.417, 2.202, 24.306], [3.364, 7.429, 20.239], [9.908, 0.509, 18.528], [8.227, 9.202, 24.256], [5.874, 5.755, 18.981], [6.12, 10.512, 15.766], [0.693, 1.757, 15.753], [5.588, 7.733, 15.799], [0.513, 6.706, 11.918], [3.31, 10.921, 16.391], [1.438, 4.639, 14.411], [7.512, 1.858, 15.846], [1.106, 0.544, 15.558], [-0.17, 2.381, 15.146], [2.196, 7.415, 17.259], [4.037, 0.216, 13.651], [5.491, 5.64, 16.677], [9.856, 5.597, 14.887], [2.198, 6.924, 18.511], [9.97, 7.212, 11.895], [5.276, 6.53, 15.787], [8.93, 7.723, 11.875], [2.449, 6.631, 16.344], [0.374, 5.102, 14.632], [3.404, 4.068, 16.449], [6.811, 0.95, 15.825], [4.73, 2.201, 17.013], [1.866, 8.66, 17.213]]}, "run_times": ["melt and quench of 2 cells with the learned potential PET-MAD, 64 runs (167 atoms): 2,798 to 6,594 s each on 4 vCPUs (AMD EPYC, Intel Xeon).", "r²SCAN relaxation, 121 runs (167 atoms): 194 to 1,022 s each on 16 vCPUs (AMD EPYC, Intel Xeon).", "HSE06 single point, 4 runs (167 atoms): 457 to 934 s each on 16 vCPUs (AMD EPYC, Intel Xeon)."]}